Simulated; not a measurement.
{"formula": "Na3Th(PO4)(P2O7)", "space_group": "P-1", "property": "surface energy and band edges", "of": {"face": "(0 0 1)", "termination": "half a plane of O, with Na at 0.38 Å beneath it as cut"}, "method": {"name": "r²SCAN on a slab, with HSE06 for the band edges that are marked so", "program": "dft", "known_error": "In our tests on ten faces, ionisation energies were on average 0.4 eV off in HSE06 and 0.8 in r²SCAN, and up to 1.1 and 1.7 too low (MgO), and seven faces' affinities 0.3 and 0.4 eV off on average, and up to 0.9 and 1.2; the surface energy is untested."}, "notes": ["The band edges are the crystal's own, and leave out the face's states in the gap.", "The cut leaves half of one plane on each side, and a face that ends in a whole plane can have very different values.", "The cut breaks 18.2 Na–O (2.47 to 2.86 Å) and 3.6 Th–O (2.43 Å) bonds per nm², besides 3.6 Na–O (3.25 Å) contacts, for the two new faces together.", "The slab is bare and stoichiometric. A learned potential (PET-OMat) chose its cut and starting positions, from which r²SCAN relaxed it, with its middle held. A reconstruction may have been missed.", "The values leave out spin–orbit coupling.", "The remaining notes are on the crystal's structure and ground state.", "The gap in r²SCAN is typically 20 to 30% too narrow, by our tests."], "caution": "Some of these results are doubtful; see the notes after them.", "values": {"surface_energy_J_per_m2": 0.44, "ionisation_energy_eV": 7.45, "electron_affinity_eV": 1.7, "ionisation_energy_hse06_eV": 8.29, "electron_affinity_hse06_eV": 1.24, "gap_at_face_eV": 5.0, "filled_surface_states_above_valence_top_eV": 0.63, "empty_surface_states_below_conduction_bottom_eV": 0.12, "tensile_surface_stress_averaged_over_directions_N_per_m": 1.5, "outer_atoms_move_out_from_slab_middle_A": {"O": -0.13}}, "structure": {"cell": {"a": 6.491, "b": 8.691, "c": 8.882, "alpha": 109.42, "beta": 93.3, "gamma": 103.71}, "sites": [["Na", "2i", 0.0972, 0.3209, 0.4363], ["Na", "2i", 0.1346, 0.5041, 0.8645], ["Na", "2i", 0.1931, 0.9085, 0.957], ["Th", "2i", 0.4255, 0.1655, 0.7114], ["P", "2i", 0.0943, 0.8837, 0.2953], ["P", "2i", 0.3546, 0.3623, 0.1294], ["P", "2i", 0.4022, 0.7213, 0.638], ["O", "2i", 0.0029, -0.0039, 0.7587], ["O", "2i", 0.093, 0.2382, 0.6659], ["O", "2i", 0.1228, 0.3583, 0.1066], ["O", "2i", 0.2008, 0.5986, 0.6473], ["O", "2i", 0.2081, 0.7801, 0.1656], ["O", "2i", 0.2723, 0.973, 0.4442], ["O", "2i", 0.3895, 0.3196, 0.2922], ["O", "2i", 0.4133, 0.2207, 0.9968], ["O", "2i", 0.413, 0.903, 0.7455], ["O", "2i", 0.4403, 0.7022, 0.4669], ["O", "2i", 0.4873, 0.4662, 0.8386]], "relaxed_in": "r²SCAN", "starting_structure": "a calculated one from the Materials Project", "slab": {"atoms": 108, "thickness_A": 24.8, "surface_cell": {"a": 6.49, "b": 8.69, "gamma": 103.7}}}, "ground_state": {"method": "r²SCAN", "program": "dft", "energy_above_hull_meV_per_atom": 0, "magnetic_order": "none"}, "notes_on_the_results": {"notes": ["Relaxing moves O atoms by up to 1.0 Å, so the values are of a face that has rearranged, and may no longer end as it was cut."]}, "run_times": {"this_property": ["The learned potential PET-OMat, first guess at the structure, which DFT may not use (36 atoms): 12 s on 4 vCPUs (Intel Xeon).", "The learned potential PET-OMat, screening and relaxations of candidate slabs, 4 runs: from 3.9 min (at most 128 atoms, 1 face) to 15 min (at most 128 atoms, 12 faces) on 16 vCPUs, summing to 35 min.", "r²SCAN relaxation in a fixed cell, 5 runs (6 k-points, cell with vacuum): from 41 s (72 atoms, 9 steps) to 2.2 min (108 atoms, 8 steps) on 16 vCPUs, summing to 5.8 min.", "r²SCAN single point, 10 runs: from 11 s (36 atoms, 32 k-points) to 48 s (108 atoms, 12 k-points, cell with vacuum) on 16 vCPUs, summing to 3.9 min.", "r²SCAN single point with band energies, 3 runs: from 11 s (36 atoms, 24 k-points, bands at 1 k-point) to 89 s (108 atoms, 12 k-points, bands at 20 k-points, cell with vacuum) on 16 vCPUs (AMD EPYC), summing to 3.0 min.", "r²SCAN single point with band energies (36 atoms, 12 k-points, bands at 1 k-point): 12 s on 4 vCPUs (AMD EPYC).", "HSE06 single point with band energies (36 atoms, 12 k-points, bands at 4 k-points): 24 s on 16 vCPUs (AMD EPYC).", "HSE06 single point, 2 runs (72 atoms, 4 k-points, cell with vacuum): 63 to 80 s each on 16 vCPUs (AMD EPYC).", "Together these used 14 vCPU-hours.", "These runs were for 3 cuts of its faces together."]}}